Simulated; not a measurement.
{"formula": "Y8P3SeS4", "space_group": "R-3m", "property": "relaxed structure and formation energy", "method": {"name": "r²SCAN", "program": "dft", "known_error": "On compounds other than oxides and halides in our tests, it missed measured formation enthalpies by 0.06 eV per atom and volumes by 1.6% on average. Its competing phases and elements may have used any of our builds. Put on one zero, their energies agreed within 0.13 meV per atom in nine of ten, but about one magnetic run in fifty ended in another state."}, "notes": ["A learned potential took the relaxation's first steps, and DFT finished it. No distortion of lower symmetry was looked for, except any that an order of spins or orbitals brings, so the crystal may be unstable against one.", "The hull is built from a list of measured and predicted phases of these elements, in the same method. Most of those were relaxed by a learned potential and then loosely by DFT, which in a few left the potential's cell as it was.", "In our tests the cohesive energies of 22 transition metals missed by 0.4 eV per atom on average, and a compound carries its elements' errors in proportion.", "The states at the Fermi level are averaged over about 0.1 eV.", "A label such as Y1 counts that element's sites, in the structure's order.", "The formation energy is relative to hcp Y (ferromagnetic in r²SCAN, unlike the real metal; the moments lower that metal by about 40 meV per Y atom), black P (measured enthalpies usually start from red P or else from white P, which lies higher), trigonal Se and orthorhombic S₈.", "Our list of phases has no other structure of this formula, so none was compared."], "values": {"formation_energy_eV_per_atom": -2.149, "energy_above_hull_meV_per_atom": 8, "cohesive_energy_eV_per_atom": 5.74, "band_gap_eV": 0.0, "states_at_fermi_level_per_eV_per_atom": 0.29, "unenhanced_sommerfeld_coefficient_mJ_per_K2_per_mol_of_atoms": 0.69, "density_g_per_cm3": 4.73, "volume_Å3_per_atom": 22.18, "magnetic_order": "none", "dimensions_of_bonding": 3, "is_polar": false, "nearest_neighbours_Å": {"Y–S": 2.75, "Y–P": 2.77, "Y–Se": 2.87}, "neighbours": {"Y1": "3 P at 2.78 Å and 3 S at 2.85 Å [YP₃S₃ octahedron]", "Y2": "3 S (1 at 2.75 and 2 at 2.85 Å), 2 P at 2.77 Å and 1 Se at 2.87 Å [YS₃P₂Se octahedron]", "P": "6 Y (4 at 2.77 and 2 at 2.78 Å)", "Se": "6 Y at 2.87 Å", "S1": "6 Y at 2.75 Å", "S2": "6 Y at 2.85 Å"}, "shortest_distances_of_other_pairs_Å": {"Y–Y": 3.84}, "lowest_mixture_of_other_formulas": [{"formula": "Y3PS2", "space_group": "Immm", "share_of_atoms": 0.75, "formation_energy_eV_per_atom": -2.194, "structure_is_from": "Alexandria"}, {"formula": "Y2PSe", "space_group": "R-3m", "share_of_atoms": 0.25, "formation_energy_eV_per_atom": -2.048, "structure_is_by_analogy": true}], "energy_above_that_mixture_meV_per_atom": 8}, "structure": {"cell": {"a": 7.96, "c": 19.404}, "sites": [["Y", "6c", 0, 0, 0.2469], ["Y", "18h", 0.1606, 0.8394, 0.0841], ["P", "9d", 0.5, 0, 0.5], ["Se", "3b", 0, 0, 0.5], ["S", "3a", 0, 0, 0], ["S", "9e", 0.5, 0, 0]], "relaxed_in": "r²SCAN", "before_relaxation": {"source": "a calculated one from the Alexandria database", "space_group": "R-3m", "cell": {"a": 7.973, "c": 19.437}, "sites": [["Y", "6c", 0, 0, 0.2469], ["Y", "18h", 0.1605, 0.8395, 0.0841], ["P", "9d", 0.5, 0, 0.5], ["Se", "3b", 0, 0, 0.5], ["S", "3a", 0, 0, 0], ["S", "9e", 0.5, 0, 0]]}}, "notes_on_the_results": {"notes": ["Through its 3 P and 3 S, Y1 shares edges with 12 Y, and corners with 6 Y (Y–P/S–Y 180°). Through its 2 P, 1 Se and 3 S, Y2 shares edges with 12 Y, and corners with 6 Y (Y–S/P/Se–Y 180°).", "No lower state came from starting with parallel spins."]}, "run_times": {"relaxation_and_ground_state": ["The learned potential PET-MAD, first guess at the structure, which DFT may not use (16 atoms): 13 s on 4 vCPUs (AMD EPYC).", "r²SCAN single point, 4 runs (16 atoms): from 13 s (98 k-points, light settings) to 19 s (98 k-points, spin-polarised, light settings) on 4 vCPUs (AMD EPYC), summing to 60 s.", "r²SCAN single point (16 atoms, 676 k-points): 11 s on 16 vCPUs (AMD EPYC).", "r²SCAN relaxation (16 atoms, 5×5×5 k-mesh, 4 steps): 7 s on 16 vCPUs (AMD EPYC).", "r²SCAN single point with band energies (16 atoms, 5×5×5 k-mesh, bands at 91 k-points): 12 s on 16 vCPUs (AMD EPYC).", "Together these used 13 vCPU-minutes."]}}